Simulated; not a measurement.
{"formula": "Ag6SiO4(SO4)", "space_group": "I4_1/amd", "property": "relaxed structure and formation energy", "method": {"name": "r²SCAN", "program": "dft", "known_error": "On oxides and halides in our tests, it missed measured formation enthalpies by 0.07 eV per atom and volumes by 1% on average. Its competing phases and elements may have used one too. Put on one zero, their energies agreed within 0.13 meV per atom in nine of ten, but about one magnetic run in fifty ended in another state."}, "notes": ["The hull is built from a list of measured and predicted phases of these elements, in the same method. Most of those were relaxed by a learned potential and then loosely by DFT, which in a few left the potential's cell as it was.", "In our tests the cohesive energies of 22 transition metals missed by 0.4 eV per atom on average, and a compound carries its elements' errors in proportion.", "A label such as Ag1 counts that element's sites, in the structure's order.", "Our list of phases has no other structure of this formula, so none was compared.", "r²SCAN puts Cu's and Ag's filled d levels too high, so such a compound's gap is typically 0.8 to 1.5 eV too narrow, and can close."], "caution": "Some of these results are doubtful; see the notes after them.", "structure": {"origin_choice": 2, "cell": {"a": 6.934, "c": 18.055}, "sites": [["Ag", "8e", 0, 0.25, 0.1095], ["Ag", "16f", 0.2067, 0, 0], ["Si", "4a", 0, 0.75, 0.125], ["S", "4b", 0, 0.25, 0.375], ["O", "16h", 0, 0.0543, 0.8237], ["O", "16h", 0, 0.0749, 0.4224]], "relaxed_in": "r²SCAN", "before_relaxation": {"source": "a measured one from the Crystallography Open Database", "space_group": "I4_1/amd", "origin_choice": 2, "cell": {"a": 7.06, "c": 17.66}, "sites": [["Ag", "8e", 0, 0.25, 0.122], ["Ag", "16f", 0.207, 0, 0], ["Si", "4a", 0, 0.75, 0.125], ["S", "4b", 0, 0.25, 0.375], ["O", "16h", 0, 0.059, 0.822], ["O", "16h", 0, 0.081, 0.423]]}}, "values": {"formation_energy_eV_per_atom": -1.079, "energy_above_hull_meV_per_atom": 0, "cohesive_energy_eV_per_atom": 4.05, "band_gap_eV": 0.09, "gap_is_direct": true, "least_direct_gap_eV": 0.09, "density_g_per_cm3": 6.39, "volume_Å3_per_atom": 13.56, "magnetic_order": "none", "dimensions_of_bonding": 3, "is_polar": false, "nearest_neighbours_Å": {"S–O": 1.48, "Si–O": 1.64, "Ag–O": 2.19}, "neighbours": {"Ag1": "4 O (2 at 2.43 and 2 at 2.52 Å) and 4 Ag at 2.99 Å", "Ag2": "4 O (2 at 2.19 and 2 at 2.52 Å, the nearest two 176° apart) and 3 Ag (1 at 2.87 and 2 at 2.99 Å) [AgO₄, with angles of 73, 82, 102 and 176°]", "Si": "4 O at 1.64 Å [SiO₄ tetrahedron]", "S": "4 O at 1.48 Å", "O1": "1 Si at 1.64 Å and 3 Ag (2 at 2.19 and 1 at 2.43 Å)", "O2": "1 S at 1.48 Å and 3 Ag at 2.52 Å"}, "shortest_distances_of_other_pairs_Å": {"Ag–Si": 3.19}, "lowest_mixture_of_other_formulas": [{"formula": "Ag3SO4", "space_group": "Fm-3m", "share_of_atoms": 0.5, "formation_energy_eV_per_atom": -0.901, "structure_is_from": "our own calculations"}, {"formula": "Ag4SiO4", "space_group": "P4_2/n", "share_of_atoms": 0.281, "formation_energy_eV_per_atom": -1.114, "structure_is_from": "the Materials Project"}, {"formula": "AgO", "space_group": "P2_1/c", "share_of_atoms": 0.125, "formation_energy_eV_per_atom": -0.156, "structure_is_from": "the Materials Project"}, {"formula": "SiO2", "space_group": "P3_221", "share_of_atoms": 0.094, "formation_energy_eV_per_atom": -3.021, "structure_is_from": "the Materials Project"}], "energy_above_that_mixture_meV_per_atom": -13}, "measured": ["Measured at an unlisted temperature: a = 7.060 Å and c = 17.660 Å (Keller and Müller-Buschbaum, Zeitschrift für anorganische und allgemeine Chemie, 1974; COD 2002207). The relaxed volume is 1.4% smaller. In the measured cell, the relaxed fractional coordinates put every atom within 0.23 Å of its measured place.", "Measured: volume 13.75 Å³/atom (diffraction)."], "notes_on_the_results": {"notes": ["DFT reaches this structure both by itself and after a learned potential has taken the relaxation's first steps. No distortion of lower symmetry was looked for, except any that an order of spins or orbitals brings, so the crystal may be unstable against one.", "With a gap as narrow as this crystal's, r²SCAN can put the wrong valley lowest, as it does in Ge.", "Through its 4 O, Ag1 shares edges with 4 Ag, and corners with 2 Si and 2 S. Through its 4 O, Ag2 shares edges with 3 Ag, and corners with 2 Ag (Ag–O–Ag 105°), 2 Si and 2 S. Through its 4 O, Si shares corners with 12 Ag. Through its 4 O, S shares corners with 12 Ag.", "The formation energy is relative to fcc Ag, diamond Si, orthorhombic S₈ and O₂ molecules.", "The relaxed crystal is itself among the listed phases, one from the Materials Project, and the Materials Project or the COD lists a sample in its space group.", "No lower state came from starting with parallel or opposed spins.", "The band gap is direct, at Γ."]}, "run_times": {"relaxation_and_ground_state": ["The learned potential PET-MAD, first guess at the structure, which DFT may not use (32 atoms): 20 s on 4 vCPUs (Intel Xeon).", "r²SCAN single point, 4 runs (32 atoms): from 14 s (64 k-points, light settings) to 43 s (32 k-points, spin-polarised) on 4 vCPUs, summing to 93 s.", "r²SCAN single point, 10 runs: from 10 s (32 atoms, 75 k-points, spin-polarised, light settings) to 33 s (64 atoms, 32 k-points, spin-polarised, light settings) on 16 vCPUs (AMD EPYC), summing to 3.0 min.", "r²SCAN relaxation, 3 runs (32 atoms): from 5 s (32 k-points, 2 steps) to 12 s (100 k-points, 5 steps) on 16 vCPUs (AMD EPYC), summing to 28 s.", "r²SCAN single point with band energies, 2 runs (32 atoms, 147 k-points): 14 s (bands at 3 k-points) and 23 s (bands at 60 k-points) on 16 vCPUs.", "Together these used 74 vCPU-minutes."]}}